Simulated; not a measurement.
{"formula": "Ce2UPu3N6", "space_group": "C2/m", "property": "magnetic ground state among collinear orders", "method": {"name": "r²SCAN", "program": "dft", "known_error": "On compounds of Ce, Yb and the actinides in our tests, it told rightly whether a magnet has a net moment or is an antiferromagnet in 29 of 41, and gave moments to 30 of 43 that have no magnetic order."}, "notes": ["The moments are spins alone, and a site's is that within a sphere whose radius is about 0.4 of its atom's shortest bond.", "A label such as Pu1 counts that element's sites, in the structure's order.", "The values with spin–orbit coupling rest on a further run, with no atom moved and the spins started along c. All the others leave it out. A small change in an actinide's spin doesn't show that the coupling matters little.", "The polarisation is averaged over about 0.1 eV.", "r²SCAN leaves the 4f electron of trivalent Ce at the Fermi level, which can make an insulator a metal. A partly filled 4f shell has several states in r²SCAN, and a calculation can end in one that is up to 0.1 eV per atom above the lowest.", "A partly filled 5f shell has several states in r²SCAN, and a calculation can end in one that is up to 0.1 eV per atom above the lowest, with another gap and another ranking of the magnetic orders. In our tests, r²SCAN's volumes for metals with moments on uranium, plutonium or americium ran from 6% too small to 15% too large. In our tests against measurement, r²SCAN bound U₂N₃ too strongly, by 0.12 to 0.15 eV per atom, though it had UN's formation energy right.", "The moments on uranium and plutonium are the spins alone, without the orbital moment, which opposes the spin and is usually as large or larger. The real moments on uranium and plutonium, and their order, may be quite different, and in many such metals they vanish. With five 5f electrons plutonium's real moment is about 1 μB at most, and with six it is zero, so a larger spin here doesn't mean a larger real moment.", "r²SCAN can give a metal moments that are too large, or that the real one lacks, and can choose the wrong order.", "The moment on Ce is the spin alone, without the orbital moment, which opposes the spin and is usually larger."], "caution": "Some of these results are doubtful; see the notes after them.", "values": {"magnetic_order": "ferrimagnetic", "kind_of_order_is_decided_in_this_method": false, "net_moment_μB_per_formula_unit": 0.84, "magnetisation_T": 0.052, "site_moments_μB": {"Ce": [0.54, -0.54], "U": 0.83, "Pu1": [4.41, -4.41], "Pu2": [4.39, -4.39], "N1": [0.09, -0.13], "N2": [0.09, -0.13]}, "spin_polarisation_at_fermi_level_percent": 16, "with_spin_orbit": {"sizes_of_spin_moments_μB": {"Ce": 0.49, "U": 0.66, "Pu": 4.17}, "net_spin_moment_μB_per_formula_unit": 0.65}, "without_it_on_the_same_k_points": {"sizes_of_spin_moments_μB": {"Ce": 0.55, "U": 0.84, "Pu": 4.4}, "net_spin_moment_μB_per_formula_unit": 0.86}, "list_of_orders": [{"order": "parallel spins (0.5 μB on U)", "energy_meV_per_magnetic_atom": 0}, {"order": "the ground state's order (spins opposed in none of the Pu1–Pu2 pairs at 3.49 Å, none of the Pu2–Pu2 pairs at 3.50 Å, 2/5 at 6.10 Å and all of the Ce–Ce pairs at 3.50 Å)", "energy_meV_per_magnetic_atom": 1.8}, {"order": "spins opposed in none of the Pu1–Pu2 pairs at 3.49 Å, none of the Pu2–Pu2 pairs at 3.50 Å, 2/5 at 6.10 Å and none of the Ce–Ce pairs at 3.50 Å", "energy_meV_per_magnetic_atom": 4.2}, {"order": "spins opposed in all of the Pu1–Pu2 pairs at 3.49 Å, all of the Pu2–Pu2 pairs at 3.50 Å, 3/5 at 6.10 Å and none of the Ce–Ce pairs at 3.50 Å (0.5 μB on U)", "energy_meV_per_magnetic_atom": 41}]}, "structure": {"cell": {"a": 6.123, "b": 10.588, "c": 6.111, "beta": 109.49}, "sites": [["Ce", "4g", 0, 0.3339, 0], ["U", "2a", 0, 0, 0], ["Pu", "2d", 0, 0.5, 0.5], ["Pu", "4h", 0, 0.1694, 0.5], ["N", "4i", 0.2292, 0, 0.7581], ["N", "8j", 0.2326, 0.1547, 0.2347]], "relaxed_in": "r²SCAN", "starting_structure": "a calculated one from the Alexandria database"}, "ground_state": {"method": "r²SCAN", "program": "dft", "energy_above_hull_meV_per_atom": 0}, "notes_on_the_results": {"notes": ["By their coarse meshes of k-points, the list's energies can be several meV off.", "The magnetic order is undecided, since the lowest states are too close to rank with confidence. One of them has a net moment of 16.0 μB per formula unit, and the values are for another. U and Pu spins are parallel out to 3.51 Å, and opposed in half of the Pu1–U pairs at 3.53 Å and in half of the Pu2–U pairs at 3.54 Å. Ce spins are opposed in all of the Ce–Ce pairs at 3.52 Å and in all at 3.54 Å. The pairs of U and Pu spins that N bridges at over 140° are Pu–N–U at 4.97 Å (180°) and 5.00 Å (178°), half opposed.", "This is the lowest state found from 28 collinear starts. The list's distances and energies, per Ce or U or Pu atom, are from rougher runs with fewer k-points, on the structure relaxed from parallel spins. With the two compared states relaxed and with the full k-points, this state lies 0.7 meV per Ce or U or Pu atom below parallel spins. The list leaves out further states, from +24 up.", "In its magnetic order, a distortion shifts atoms by up to 0.01 Å, which is averaged out in the structure that is given.", "DFT can miss strong correlation in the 5f bands of uranium and plutonium, so the real states at the Fermi level may be quite different."]}}